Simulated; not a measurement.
{"material": "amorphous SiO₂/largely crystalline HfO₂ with an oxide layer of 50% Ce and 50% Li", "family": "dipole layers between amorphous silica and largely crystalline hafnia", "design": {"dopant": "Li", "codopant": "Ce", "share": 50}, "added_cations_1e14_per_cm2": {"Ce": 3.63, "Li": 3.63}, "method": "Learned potentials made this structure. NEP89 quenched the two films, and PET-MAD relaxed them, and then, with every mass set to 25 u, melted the middle of the stack at 5000 K, held it at 3200 K for 4.5 ps, cooled it to 1400 K in 9 ps and then to 100 K, and relaxed it. r²SCAN at 500 eV (PAW, Γ point, dipole correction) then relaxed it for up to 12 steps, towards 0.12 eV/Å. Atoms tagged 0 stayed where the potentials put them, and those tagged 2 moved as one body. The undoped stacks' and crystalline oxides' values were calculated beforehand in the DFT code, with the same PAW files. A threshold shift is the vacuum step of a blank, which is the same stack with a layer of HfO₂, less this stack's.", "check_against_measurements": "This method missed its check: for six elements, differences between mean shifts were 0.32 V off, where 0.25 was allowed and predicting no change gives 0.44. That supports a large change's direction, and not its size. The other quantities are unchecked. No measured shift was compared for Ce. No measured shift was compared for Li.", "limits": "There is no silicon channel, gate metal or fixed charge, and the layer was put at the interface by hand. The potentials have no explicit long-range electrostatics. PET-MAD's energies favour large dipoles more than r²SCAN's do, so it probably exaggerates differences between layers. The slab's free faces can set its gap. The melt's height is fixed by an assumed volume for each oxide, which the added thickness mostly repeats.", "note": "This is one small glass. Its step scatters from glass to glass by 0.6 to 1.2 V, depending on the layer, so only the mean of many is a prediction. A state's shares are as the DFT code divides it among the atoms, and another division would give other shares.", "zero_of_the_shifts": "The blank only adds HfO₂ to HfO₂, which should shift nothing, yet its vacuum step lies 0.26 ± 0.05 V from that of the stack with no layer, for an unknown cause. So the zero of these shifts is unsure by about that much, and those from the blank were mostly more negative than the measured ones.", "threshold_shift_of_all_cells_V": {"mean": -0.729, "standard_error": 0.064, "cells": 121, "mean_from_the_stack_with_no_layer": -0.467}, "r2SCAN": {"vacuum_step_hafnia_less_silica_eV": -0.449, "slab_gap_eV": 1.471, "highest_filled_state_shares": {"O": 0.95, "Si": 0.0, "Hf": 0.05, "Ce": 0.0, "Li": 0.0}, "lowest_empty_state_shares": {"O": 0.04, "Si": 0.0, "Hf": 0.0, "Ce": 0.96, "Li": 0.0}, "threshold_shift_V": -1.178, "largest_force_left_eV_per_angstrom": 0.093, "dopants": {"Ce": {"effective_coordination_number": 5.34, "oxygen_bond_angstrom": 2.248, "share_of_its_oxygens_on_Si": 0.24, "share_of_its_oxygens_on_Hf": 0.76}, "Li": {"effective_coordination_number": 3.33, "oxygen_bond_angstrom": 1.993, "share_of_its_oxygens_on_Si": 0.53, "share_of_its_oxygens_on_Hf": 0.47}}, "Si_O_Si_bridges": 43, "oxygens_on_one_Si": 11, "O_O_bonds": 0}, "structure_from_the_learned_potentials": {"cell_angstrom": [10.5, 10.5, 29.0], "elements": "O O O Si O Si Si Si O O O O O O Si O Si Si O O O O O O Si O Si O O Si Si Si O Si O O O Si Si O O O O O O O O Si O O O Si O Si O O O O O O Si O Si O Si O Si O Si O Si O O O O O O O Hf O O O O O O Hf Hf Hf O Hf O Hf O O Hf O O O O O O O O O O Hf O O Hf O O O O Hf O Hf Hf O O O O Hf O Hf O O Hf O O O Hf Hf O O Hf Hf Hf Hf O Hf Hf O O Hf O Ce Li Li O O Li Li O Ce O O O O O Ce Ce O", "tags": "101000111111111001111000110001010101111100111011101011100000001001110000112112112122122211111222121211211222112211112222212112211111212222212221111111111111111111", "positions_angstrom": [[4.914, 8.043, 11.701], [4.009, 0.845, 6.075], [1.658, 7.853, 15.514], [4.506, 9.771, 6.19], [3.148, 3.468, 6.542], [2.521, 4.906, 7.138], [3.69, 5.003, 10.061], [9.198, 2.949, 9.651], [4.382, 10.48, 12.643], [8.304, 8.497, 13.088], [10.291, 2.174, 13.419], [9.045, 8.665, 10.505], [2.79, 6.15, 10.716], [10.115, 4.256, 16.283], [6.903, 2.672, 11.761], [4.399, 2.02, 8.435], [7.486, 9.611, 6.381], [4.272, 2.089, 10.05], [7.525, 1.334, 12.442], [3.56, 0.684, 10.433], [7.137, 5.619, 14.707], [7.993, 0.663, 6.24], [10.472, 0.589, 6.624], [8.596, 8.468, 5.967], [4.321, 9.727, 11.156], [6.451, 3.746, 12.89], [9.773, 7.464, 6.523], [3.448, 8.718, 5.478], [9.188, 4.302, 8.652], [3.112, 0.709, 13.438], [3.411, 1.947, 7.137], [6.46, 4.138, 14.504], [0.634, 7.739, 5.633], [1.461, 9.386, 15.132], [2.069, 1.305, 7.796], [2.806, 8.989, 11.031], [1.521, 7.066, 12.6], [8.56, 7.633, 11.737], [0.36, 5.886, 12.749], [8.034, 3.235, 10.717], [2.666, 6.396, 6.43], [0.243, 10.16, 9.02], [7.225, 6.893, 11.227], [3.403, 3.442, 10.436], [0.894, 4.366, 12.319], [9.349, 5.873, 6.45], [5.625, 9.823, 10.12], [2.103, 7.52, 11.158], [0.906, 7.77, 10.143], [8.902, 1.745, 8.518], [5.669, 2.253, 10.805], [9.834, 4.478, 7.164], [5.16, 5.438, 10.601], [0.702, 2.739, 12.2], [2.09, 1.724, 12.472], [1.863, 9.152, 7.319], [10.144, 7.732, 8.1], [6.03, 9.548, 5.608], [9.42, 3.087, 6.358], [0.948, 4.583, 7.312], [9.185, 1.55, 6.918], [3.348, 5.159, 8.496], [5.712, 6.974, 10.723], [7.209, 9.273, 7.944], [2.166, 7.961, 6.204], [0.041, 2.517, 10.644], [10.263, 8.606, 9.442], [7.246, 2.905, 15.209], [1.078, 0.036, 7.68], [4.611, 9.432, 7.787], [5.838, 8.989, 8.742], [5.655, 7.423, 9.13], [7.704, 0.268, 18.235], [5.114, 5.731, 17.824], [1.586, 4.288, 23.469], [5.001, 7.868, 15.316], [8.085, 2.87, 18.27], [4.024, 0.779, 23.519], [9.49, 7.637, 18.42], [0.324, 2.431, 17.962], [1.621, 2.541, 21.512], [3.004, 4.176, 19.032], [1.584, 0.788, 23.466], [6.837, 7.782, 23.47], [0.501, 0.828, 19.954], [5.462, 4.282, 21.996], [0.214, 4.285, 21.994], [8.13, 6.031, 23.094], [0.424, 4.21, 19.839], [6.427, 2.47, 19.295], [9.014, 7.804, 16.456], [9.663, 4.197, 18.227], [2.109, 4.314, 15.479], [4.027, 4.281, 23.52], [5.462, 0.78, 21.997], [9.275, 0.784, 23.522], [10.422, 9.456, 18.114], [1.623, 9.533, 21.512], [9.405, 1.336, 16.004], [9.278, 4.283, 23.519], [2.826, 0.672, 18.868], [0.506, 7.75, 19.906], [9.593, 2.536, 21.704], [4.89, 9.738, 17.621], [5.372, 7.77, 19.884], [8.128, 9.531, 23.095], [9.598, 9.536, 21.706], [4.345, 2.531, 21.706], [6.469, 9.453, 19.143], [2.781, 2.557, 17.194], [6.872, 6.033, 21.51], [9.596, 6.033, 21.7], [2.855, 8.151, 18.654], [3.82, 4.32, 16.789], [2.886, 6.126, 16.982], [1.008, 5.969, 15.909], [8.127, 2.533, 23.096], [4.347, 9.53, 21.704], [6.873, 9.527, 21.513], [6.837, 4.285, 23.466], [1.586, 7.782, 23.463], [7.46, 1.447, 16.532], [1.623, 6.03, 21.507], [3.752, 0.786, 16.956], [0.359, 6.079, 17.868], [4.347, 6.031, 21.703], [0.211, 0.786, 21.996], [5.654, 0.729, 19.93], [6.498, 7.775, 17.562], [5.858, 4.287, 19.852], [1.517, 9.592, 19.322], [1.811, 2.444, 19.285], [9.278, 7.781, 23.516], [8.383, 5.707, 18.618], [0.214, 7.782, 21.991], [5.465, 7.78, 21.996], [2.878, 6.03, 23.092], [2.877, 2.532, 23.095], [4.027, 7.78, 23.52], [6.541, 6.223, 19.232], [2.878, 9.529, 23.094], [6.87, 2.531, 21.513], [6.834, 0.782, 23.466], [4.451, 7.68, 17.219], [7.376, 10.291, 15.328], [8.792, 0.314, 13.748], [1.748, 0.373, 10.593], [9.636, 0.762, 18.608], [9.622, 6.398, 11.834], [10.427, 5.913, 14.265], [9.57, 9.754, 16.464], [4.238, 8.416, 13.655], [5.507, 2.089, 17.47], [7.253, 7.66, 15.295], [2.033, 10.33, 16.354], [7.971, 8.092, 19.568], [4.994, 4.226, 15.224], [10.434, 9.774, 14.769], [2.304, 9.812, 13.784], [2.177, 6.106, 19.301], [0.765, 2.514, 15.749], [3.592, 1.35, 14.832]]}, "structure_after_r2SCAN": {"cell_angstrom": [10.5, 10.5, 29.0], "elements": "O O O Si O Si Si Si O O O O O O Si O Si Si O O O O O O Si O Si O O Si Si Si O Si O O O Si Si O O O O O O O O Si O O O Si O Si O O O O O O Si O Si O Si O Si O Si O Si O O O O O O O Hf O O O O O O Hf Hf Hf O Hf O Hf O O Hf O O O O O O O O O O Hf O O Hf O O O O Hf O Hf Hf O O O O Hf O Hf O O Hf O O O Hf Hf O O Hf Hf Hf Hf O Hf Hf O O Hf O Ce Li Li O O Li Li O Ce O O O O O Ce Ce O", "tags": "101000111111111001111000110001010101111100111011101011100000001001110000112112112122122211111222121211211222112211112222212112211111212222212221111111111111111111", "positions_angstrom": [[4.921, 8.009, 11.687], [4.009, 0.845, 6.075], [1.452, 7.742, 15.37], [4.506, 9.771, 6.19], [3.148, 3.468, 6.542], [2.521, 4.906, 7.138], [3.646, 4.964, 10.06], [9.17, 2.952, 9.63], [4.339, 10.453, 12.629], [8.23, 8.419, 12.975], [10.186, 2.111, 13.29], [8.99, 8.655, 10.452], [2.73, 6.114, 10.685], [9.878, 4.123, 16.041], [6.845, 2.684, 11.686], [4.399, 2.02, 8.435], [7.486, 9.611, 6.381], [4.221, 2.062, 10.034], [7.437, 1.323, 12.33], [3.548, 0.635, 10.402], [6.867, 5.597, 14.607], [7.993, 0.663, 6.24], [10.472, 0.589, 6.624], [8.596, 8.468, 5.967], [4.331, 9.695, 11.15], [6.334, 3.74, 12.792], [9.773, 7.464, 6.523], [3.448, 8.718, 5.478], [9.188, 4.302, 8.652], [3.02, 0.631, 13.379], [3.411, 1.947, 7.137], [6.227, 4.114, 14.399], [0.634, 7.739, 5.633], [1.303, 9.276, 14.983], [2.069, 1.305, 7.796], [2.819, 8.939, 11.043], [1.467, 7.004, 12.564], [8.523, 7.564, 11.634], [0.295, 5.82, 12.613], [8.001, 3.256, 10.684], [2.666, 6.396, 6.43], [0.243, 10.16, 9.02], [7.203, 6.788, 11.162], [3.334, 3.404, 10.424], [0.861, 4.307, 12.223], [9.349, 5.873, 6.45], [5.638, 9.812, 10.127], [2.071, 7.488, 11.14], [0.893, 7.82, 10.141], [8.902, 1.745, 8.518], [5.631, 2.254, 10.731], [9.834, 4.478, 7.164], [5.11, 5.405, 10.588], [0.644, 2.682, 12.114], [2.001, 1.631, 12.4], [1.863, 9.152, 7.319], [10.144, 7.732, 8.1], [6.03, 9.548, 5.608], [9.42, 3.087, 6.358], [0.948, 4.583, 7.312], [9.185, 1.55, 6.918], [3.348, 5.159, 8.496], [5.686, 6.927, 10.699], [7.209, 9.273, 7.944], [2.166, 7.961, 6.204], [0.004, 2.487, 10.569], [10.237, 8.618, 9.427], [7.001, 2.904, 15.145], [1.078, 0.036, 7.68], [4.611, 9.432, 7.787], [5.838, 8.989, 8.742], [5.655, 7.423, 9.13], [7.345, 0.159, 18.021], [4.826, 5.598, 17.594], [1.178, 4.158, 23.227], [4.644, 7.769, 15.159], [7.777, 2.73, 18.052], [3.617, 0.649, 23.277], [9.149, 7.516, 18.182], [-0.021, 2.289, 17.714], [1.213, 2.411, 21.27], [2.652, 4.06, 18.876], [1.177, 0.658, 23.223], [6.43, 7.652, 23.228], [0.111, 0.709, 19.712], [5.054, 4.152, 21.754], [-0.194, 4.154, 21.751], [7.723, 5.901, 22.851], [0.032, 4.075, 19.591], [6.123, 2.34, 19.093], [8.695, 7.764, 16.229], [9.319, 4.069, 17.957], [1.871, 4.18, 15.28], [3.62, 4.151, 23.278], [5.054, 0.65, 21.754], [8.867, 0.654, 23.279], [10.079, 9.346, 17.884], [1.215, 9.402, 21.269], [9.076, 1.171, 15.748], [8.87, 4.153, 23.277], [2.481, 0.566, 18.737], [0.137, 7.631, 19.67], [9.186, 2.406, 21.461], [4.571, 9.594, 17.464], [5.006, 7.63, 19.623], [7.721, 9.401, 22.853], [9.191, 9.406, 21.464], [3.938, 2.401, 21.464], [6.137, 9.331, 18.957], [2.446, 2.443, 17.041], [6.464, 5.903, 21.268], [9.189, 5.903, 21.458], [2.492, 8.028, 18.453], [3.562, 4.171, 16.604], [2.596, 5.973, 16.829], [0.772, 5.838, 15.736], [7.72, 2.403, 22.854], [3.939, 9.4, 21.461], [6.466, 9.397, 21.27], [6.429, 4.155, 23.224], [1.179, 7.652, 23.221], [7.142, 1.324, 16.31], [1.215, 5.9, 21.265], [3.48, 0.69, 16.886], [0.036, 5.975, 17.643], [3.94, 5.9, 21.461], [-0.197, 0.656, 21.754], [5.292, 0.612, 19.69], [6.178, 7.66, 17.335], [5.529, 4.15, 19.613], [1.153, 9.48, 19.103], [1.434, 2.333, 19.09], [8.871, 7.651, 23.274], [8.044, 5.586, 18.32], [-0.194, 7.652, 21.749], [5.058, 7.65, 21.754], [2.47, 5.9, 22.85], [2.469, 2.402, 22.852], [3.619, 7.65, 23.278], [6.23, 6.088, 19.017], [2.471, 9.399, 22.852], [6.463, 2.401, 21.271], [6.426, 0.651, 23.224], [4.117, 7.548, 17.055], [7.049, 10.209, 15.057], [8.626, 0.192, 13.587], [1.757, 0.239, 10.597], [9.283, 0.638, 18.356], [9.622, 6.361, 11.637], [10.227, 5.832, 14.079], [9.353, 9.612, 16.216], [3.896, 8.309, 13.541], [5.175, 2.006, 17.26], [6.901, 7.658, 15.126], [1.78, 10.227, 16.224], [7.628, 7.933, 19.353], [4.718, 4.152, 15.015], [10.31, 9.695, 14.543], [2.237, 9.701, 13.686], [1.83, 5.989, 19.11], [0.526, 2.368, 15.57], [3.419, 1.271, 14.786]]}, "run_times": ["melt and quench of 2 cells with the learned potential PET-MAD, 64 runs (162 atoms): 2,129 to 5,358 s each on 4 vCPUs (AMD EPYC, Intel Xeon).", "r²SCAN relaxation, 128 runs (162 atoms): 332 to 5,263 s each on 16 vCPUs (AMD EPYC, Intel Xeon).", "HSE06 single point, 4 runs (162 atoms): 456 to 1,578 s each on 16 vCPUs (AMD EPYC, Intel Xeon)."]}